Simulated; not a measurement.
{"material": "amorphous Hf₆₆Ta₂₁Si₁₃ oxide", "family": "amorphous high-κ oxides", "design": {"base": "Hf", "second": "Si", "second_percent": 13, "third": "Ta", "third_percent": 21, "fourth": null, "fourth_percent": 0, "nitrogen": 0}, "nominal_atomic_percent": {"Hf": 21.26, "O": 67.79, "Si": 4.19, "Ta": 6.76}, "method": "One cell of this glass, which learned potentials quenched from the melt and DFT then relaxed. One cell's values scatter about the glass's. Springs kept the hot anions from pairing. So fast a quench leaves more disorder than a real glass has, and the composition may really crystallise or unmix. VASP then calculated the cells in r²SCAN+rVV10 at one k-point, without spin. A cell counts as relaxed if no force is over 0.15 eV/Å. A learned potential proposes how the ions follow a strain or a field, and directions in which it slides are pinned. That can leave one cell's modulus a fifth too high. The moduli are Voigt's averages, an upper bound. Neighbours are counted within 1.32 times the cation's usual distance to its three nearest anions, and their means are over the cations. The mean bond length averages each kind of bond's median. The formation energy is from the elements' crystals and molecules, whose runs had their own cutoff and k-meshes, with no correction. The electrons' responses are plain r²SCAN's. The spectrum is of independent electrons on a finer mesh, with the empty bands raised by HSE06's shift. Tauc's line is fitted where α is 30,000 to 200,000 per cm, and no gap is given where it ends well below the cells' lowest transitions. The index is at 633 nm, from ε∞ in a finite field, with that spectrum's dispersion.", "check_against_measurements": {"summary": "Against measurements on dense films and bulk glasses of oxides and oxynitrides, this method's mean error, and its root-mean-square error in a change, were: density 1% low and 5% (45 cases); Young's modulus 18% low and 21% (29 cases); index 1% high and 3% (34 cases); dielectric constant κ 3% low and 37% (76 cases); Tauc gap 13% low and 23% (31 cases, and 1 with no value). Over amorphous materials of all sorts, they were 1% high and 2% for 50 bond lengths, and 1% high and 13% for 53 coordination numbers. No formation energy or thermal conductivity was compared.", "properties": {"density": {"bar": "met", "least_change_taken_as_resolved": "12%"}, "Young's modulus": {"bar": "missed, with an error in a change of 21% (23% among films), against a bar of 11% and 64% for predicting no change", "least_change_taken_as_resolved": "26%"}, "refractive index": {"bar": "missed, with an error in a change of 4.1% among films, against a bar of 3.5% and 19% for predicting no change", "least_change_taken_as_resolved": "7%"}, "dielectric constant κ": {"bar": "missed, with an error in a change of 37% (45% among films), against a bar of 15% and 90% for predicting no change", "least_change_taken_as_resolved": "57%"}, "Tauc gap": {"bar": "missed, with an error in a change of 23%, against a bar of 9% and 39% for predicting no change", "least_change_taken_as_resolved": "26%"}, "mean bond length": {"bar": "missed, with an error in a change of 2.7% among films, against a bar of 2% and 22% for predicting no change", "least_change_taken_as_resolved": "4%"}, "mean coordination number": {"bar": "missed, with an error in a change of 13% (15% among films), against a bar of 10% and 69% for predicting no change", "least_change_taken_as_resolved": "17%"}}}, "atoms_in_the_cell": {"Hf": 21, "O": 67, "Si": 5, "Ta": 6}, "density_g_per_cm3": 7.629, "youngs_modulus_gpa": 97.216, "mean_coordination": 5.812, "mean_bond_length_angstrom": 2.034, "formation_energy_ev_per_atom": -3.433, "static_dielectric_constant": 13.656, "refractive_index": 1.961, "tauc_gap_ev": 5.167, "bulk_modulus_gpa": 92.991, "shear_modulus_gpa": 36.664, "electronic_dielectric_constant": 3.736, "hse06_gap_between_levels_at_gamma_ev": 4.794, "failures": [], "structure_from_the_learned_potential": {"cubic_cell_side_angstrom": 10.98, "positions_angstrom": {"Hf": [[9.524, 7.896, 9.523], [8.272, 4.34, 9.568], [10.523, 1.507, 7.563], [1.972, 10.092, 6.911], [7.622, 0.674, 5.591], [4.593, 3.733, 9.334], [4.208, 10.588, 9.978], [5.258, 9.678, 7.136], [0.088, 10.67, 4.238], [4.626, 8.174, 1.38], [1.771, 7.535, 0.384], [7.179, 6.741, 7.396], [2.9, 9.046, 3.922], [1.45, 5.621, 3.064], [6.939, 3.43, 1.278], [3.483, 7.187, 8.569], [5.883, 0.056, 2.421], [9.324, 10.634, 1.63], [2.387, 2.135, 10.839], [1.144, 4.839, 8.487], [2.793, 1.874, 3.371]], "O": [[7.085, 9.568, 6.216], [6.473, 3.594, 10.212], [0.656, 10.772, 8.475], [2.583, 8.616, 1.912], [8.856, 7.816, 0.418], [10.178, 10.782, 10.807], [8.943, 2.842, 10.967], [8.653, 7.544, 6.007], [0.759, 3.186, 6.967], [6.358, 7.271, 1.225], [0.838, 2.425, 4.336], [2.442, 3.519, 9.196], [2.553, 5.734, 7.184], [9.311, 10.205, 5.182], [10.457, 9.521, 2.701], [0.517, 8.745, 10.286], [5.788, 10.33, 8.909], [3.015, 3.011, 5.295], [10.967, 6.002, 7.139], [10.366, 8.667, 7.83], [1.819, 6.366, 9.659], [9.216, 2.13, 5.513], [0.096, 2.021, 9.44], [7.481, 10.134, 1.622], [4.939, 10.071, 0.764], [10.494, 4.484, 9.833], [5.47, 4.487, 2.1], [3.672, 8.092, 10.491], [0.633, 6.482, 1.513], [10.796, 6.797, 4.454], [7.926, 8.52, 8.439], [3.195, 1.523, 1.549], [5.36, 7.589, 7.437], [4.6, 5.672, 9.162], [7.068, 4.719, 7.835], [3.418, 6.213, 1.597], [10.05, 1.13, 2.912], [2.813, 4.053, 2.747], [7.245, 0.501, 3.782], [3.698, 3.83, 0.299], [6.145, 1.693, 1.4], [1.997, 0.031, 10.631], [0.672, 2.83, 0.761], [8.35, 6.653, 2.838], [2.047, 10.952, 3.645], [1.922, 8.042, 7.331], [7.358, 5.587, 5.605], [8.966, 3.128, 7.901], [4.109, 1.577, 9.822], [3.694, 9.524, 5.746], [4.815, 9.206, 3.172], [9.407, 4.481, 5.037], [8.885, 0.258, 7.516], [4.536, 1.33, 4.125], [1.314, 4.917, 5.061], [10.79, 4.351, 2.881], [1.103, 9.073, 5.217], [8.665, 6.233, 8.898], [3.446, 9.519, 8.371], [4.757, 3.179, 7.435], [2.437, 7.041, 4.294], [3.181, 0.84, 6.929], [8.23, 3.267, 2.831], [5.787, 0.587, 6.491], [7.996, 5.306, 0.534], [0.553, 0.479, 6.139], [6.711, 2.685, 5.685]], "Si": [[3.933, 4.647, 1.663], [0.597, 10.407, 10.064], [7.887, 6.783, 1.226], [1.458, 3.391, 5.525], [10.527, 3.01, 10.621]], "Ta": [[9.01, 6.345, 4.549], [8.936, 9.4, 6.895], [1.278, 6.801, 6.04], [9.852, 2.969, 3.638], [8.007, 3.793, 6.322], [4.445, 1.905, 6.148]]}}, "structure_relaxed_by_dft": {"cubic_cell_side_angstrom": 10.959, "positions_angstrom": {"Hf": [[9.509, 7.871, 9.502], [8.267, 4.322, 9.546], [10.522, 1.501, 7.577], [1.963, 10.067, 6.899], [7.611, 0.662, 5.571], [4.602, 3.713, 9.323], [4.198, 10.567, 9.964], [5.234, 9.666, 7.124], [0.074, 10.654, 4.229], [4.621, 8.157, 1.373], [1.771, 7.522, 0.378], [7.17, 6.718, 7.388], [2.887, 9.035, 3.906], [1.426, 5.623, 3.049], [6.92, 3.422, 1.27], [3.494, 7.175, 8.553], [5.856, 0.051, 2.422], [9.273, 10.601, 1.631], [2.36, 2.138, 10.786], [1.147, 4.836, 8.464], [2.774, 1.875, 3.345]], "O": [[7.073, 9.55, 6.21], [6.473, 3.569, 10.189], [0.648, 10.756, 8.465], [2.577, 8.602, 1.907], [8.855, 7.803, 0.42], [10.152, 10.779, 10.797], [8.934, 2.829, 0.001], [8.637, 7.53, 6.007], [0.762, 3.184, 6.962], [6.344, 7.25, 1.194], [0.828, 2.421, 4.323], [2.449, 3.527, 9.177], [2.558, 5.716, 7.166], [9.284, 10.192, 5.171], [10.423, 9.498, 2.699], [0.506, 8.73, 10.266], [5.781, 10.342, 8.887], [3.007, 3.0, 5.282], [10.941, 5.989, 7.132], [10.361, 8.64, 7.809], [1.816, 6.36, 9.636], [9.196, 2.131, 5.499], [0.153, 2.029, 9.463], [7.438, 10.063, 1.642], [4.933, 10.052, 0.767], [10.481, 4.482, 9.822], [5.455, 4.474, 2.112], [3.667, 8.095, 10.461], [0.616, 6.465, 1.486], [10.775, 6.776, 4.441], [7.914, 8.506, 8.439], [3.184, 1.52, 1.531], [5.357, 7.585, 7.432], [4.607, 5.662, 9.147], [7.057, 4.695, 7.83], [3.413, 6.208, 1.575], [10.026, 1.12, 2.902], [2.795, 4.051, 2.746], [7.252, 0.529, 3.752], [3.69, 3.818, 0.297], [6.143, 1.678, 1.384], [1.997, 0.021, 10.614], [0.687, 2.857, 0.802], [8.319, 6.639, 2.827], [2.036, 10.93, 3.638], [1.932, 8.021, 7.319], [7.348, 5.57, 5.604], [8.976, 3.109, 7.895], [4.093, 1.58, 9.797], [3.677, 9.508, 5.727], [4.804, 9.178, 3.169], [9.396, 4.473, 5.036], [8.876, 0.271, 7.503], [4.53, 1.338, 4.087], [1.314, 4.911, 5.053], [10.757, 4.357, 2.886], [1.084, 9.051, 5.204], [8.661, 6.212, 8.864], [3.438, 9.508, 8.351], [4.752, 3.175, 7.417], [2.431, 7.028, 4.283], [3.186, 0.831, 6.923], [8.201, 3.263, 2.828], [5.762, 0.559, 6.425], [7.984, 5.288, 0.524], [0.552, 0.488, 6.128], [6.684, 2.669, 5.684]], "Si": [[3.919, 4.639, 1.663], [0.588, 10.389, 10.057], [7.875, 6.767, 1.217], [1.451, 3.384, 5.514], [10.519, 3.021, 10.636]], "Ta": [[8.978, 6.329, 4.54], [8.915, 9.386, 6.892], [1.276, 6.792, 6.018], [9.823, 2.958, 3.634], [7.996, 3.773, 6.318], [4.444, 1.908, 6.117]]}}, "run_times": ["melt and quench on the learned potential PET-MAD-S 1.6 (with VASP's single points, to correct its pressure), 6 runs (96 to 103 atoms): 4,534 to 7,980 s each on 4 vCPUs (AMD EPYC).", "r²SCAN+rVV10 relaxation in VASP, 6 runs (96 to 103 atoms): 300 to 1,024 s each on 16 vCPUs (AMD EPYC, Intel Xeon).", "r²SCAN response to a field in VASP, 4 runs (96 to 103 atoms): 940 to 1,928 s each on 16 vCPUs (AMD EPYC, Intel Xeon).", "r²SCAN+rVV10 force constants in VASP, 4 runs (96 to 103 atoms): 674 to 1,327 s each on 16 vCPUs (AMD EPYC).", "r²SCAN+rVV10 elastic constants in VASP, 5 runs (96 to 103 atoms): 834 to 1,449 s each on 16 vCPUs (AMD EPYC).", "HSE06 levels in VASP, 4 runs (96 to 103 atoms): 261 to 306 s each on 16 vCPUs (AMD EPYC).", "r²SCAN optical spectrum in VASP, 4 runs (96 to 103 atoms): 437 to 767 s each on 16 vCPUs (AMD EPYC, Intel Xeon).", "r²SCAN response to a field in VASP (again, by damped steps, as the Born charges had missed their sum rule) (99 atoms): 1,684 s on 16 vCPUs (Intel Xeon).", "r²SCAN+rVV10 elastic constants in VASP, with no result: 1,272 s on 16 vCPUs (AMD EPYC)."]}